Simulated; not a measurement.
{"formula": "Rh3PdZn4", "space_group": "P4/mmm", "property": "Bader charges", "method": {"name": "r²SCAN, with Bader's analysis of the density", "program": "our DFT code", "known_error": "In our tests on over 100 crystals, our DFT code's and VASP's mean charges of an element differed by 0.01 e in the median, and by about 0.3 e at most, in perchlorates, where our DFT code's match a calculation with all the electrons."}, "notes": ["A Bader charge is not an oxidation state: in a salt it's usually smaller, and in an alloy it also counts how the atoms share the space.", "Our own script averages the atoms' charges, and gives any maximum of the density on a bond between two like atoms of a non-metal or metalloid to those atoms.", "Electrons between the atoms, as in an electride, count as an atom's unless the density has a maximum there."], "values": {"mean_charges_e": {"Rh": -0.48, "Pd": -0.43, "Zn": 0.47}, "mean_basin_volumes_Å3": {"Rh": 16.2, "Pd": 16.5, "Zn": 10.6}}, "structure": {"cell": {"a": 2.999, "c": 11.95}, "sites": [["Rh", "1a", 0, 0, 0], ["Rh", "2g", 0, 0, 0.2484], ["Pd", "1b", 0, 0, 0.5], ["Zn", "2h", 0.5, 0.5, 0.1238], ["Zn", "2h", 0.5, 0.5, 0.3695]], "relaxed_in": "r²SCAN", "starting_structure": "a calculated one from the Alexandria database"}, "ground_state": {"method": "r²SCAN", "program": "our DFT code", "energy_above_hull_meV_per_atom": 1, "magnetic_order": "none"}, "run_times": {"this_property": ["Our DFT code, r²SCAN single point with Bader charges (8 atoms, 864 k-points): 25 s on 4 vCPUs (AMD EPYC)."]}}